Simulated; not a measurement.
{"formula": "RbLiTlCl3", "space_group": "P2_1/m", "property": "spin–orbit splittings at the band edges", "method": {"name": "r²SCAN with spin–orbit coupling", "program": "dft", "known_error": "In our tests on 11 semiconductors with no atom heavier than tellurium, r²SCAN's split-off energies were typically 5% under the measured ones (in Carrier and Wei, arXiv:cond-mat/0403409), while its gaps are usually too narrow, and its spin splittings have had only one test against measurement (Sakano et al., arXiv:1205.3005)."}, "notes": ["The bands, and so the gap, were made self-consistent with spin–orbit coupling, with no atom moved.", "The crystal has an inversion, which with time reversal keeps every level twofold, so no band's spins are split.", "The ground state's gap with the coupling is from another run, whose band edges were sought in another way.", "Coordinates of k are in the reciprocal axes of the conventional cell.", "The remaining notes are on the crystal's structure and ground state.", "Without spin–orbit coupling, the gap in r²SCAN+rVV10 of a halide of Tl or Pb is typically about 10% too narrow.", "With spin–orbit coupling a gap in r²SCAN+rVV10 is usually too narrow, so it needn't be nearer the real one than the gap without."], "values": {"r²SCAN_gap_without_the_coupling_eV": 4.28, "r²SCAN_gap_with_the_coupling_eV": 4.08, "valence_top_at": "near k = (0, 0.17, 0)", "conduction_bottom_at": "zone-boundary point k = (0.5, 0, −0.5)", "valence_spin_splitting_meV": 0, "valence_spin_splitting_coefficient_α_eV_Å": 0, "conduction_spin_splitting_meV": 0, "conduction_spin_splitting_coefficient_α_eV_Å": 0}, "structure": {"cell": {"a": 9.321, "b": 4.16, "c": 9.667, "beta": 94.65}, "sites": [["Rb", "2e", 0.1877, 0.25, 0.147], ["Li", "2e", 0.591, 0.25, 0.0933], ["Tl", "2e", 0.1891, 0.25, 0.6226], ["Cl", "2e", 0.519, 0.25, 0.8496], ["Cl", "2e", 0.8377, 0.25, 0.1205], ["Cl", "2e", 0.8744, 0.25, 0.6127]], "relaxed_in": "r²SCAN+rVV10", "starting_structure": "a calculated one from the Alexandria database"}, "ground_state": {"method": "r²SCAN+rVV10", "program": "dft", "energy_above_hull_meV_per_atom": 46, "magnetic_order": "none"}, "notes_on_the_results": {"notes": ["Without the coupling, neither edge is a threefold level that lies clear of the other bands, so no split-off energy is given."]}, "run_times": {"this_property": ["r²SCAN single point, 2 runs (12 atoms): 9 s (24 k-points) and 17 s (108 k-points) on 4 vCPUs (Intel Xeon).", "r²SCAN single point with band energies (12 atoms, 24 k-points, bands at 86 k-points): 5 s on 16 vCPUs (AMD EPYC).", "r²SCAN single point with band energies (12 atoms, 24 k-points, bands at 26 k-points): 13 s on 4 vCPUs (Intel Xeon).", "r²SCAN+SOC single point with band energies (12 atoms, 24 k-points, with a search for the band edges over many further k-points): 27 s on 16 vCPUs (AMD EPYC).", "Together these used 11 vCPU-minutes."]}}